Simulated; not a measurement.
{"formula": "La2Rh3Ir2B4", "space_group": "Fmmm", "property": "relaxed structure and formation energy", "method": {"name": "r²SCAN", "program": "dft", "known_error": "On alloys and other crystals with few anions or none in our tests, it missed measured formation enthalpies by 0.05 eV per atom and volumes by 1.5% on average. Its competing phases and elements may have used any of our builds. Put on one zero, their energies agreed within 0.13 meV per atom in nine of ten, but about one magnetic run in fifty ended in another state."}, "notes": ["A learned potential took the relaxation's first steps, and DFT finished it. No distortion of lower symmetry was looked for, except any that an order of spins or orbitals brings, so the crystal may be unstable against one.", "The values with spin–orbit coupling rest on a further run, with no atom moved. All the others leave it out.", "The hull is built from a list of measured and predicted phases of these elements, in the same method. Most of those were relaxed by a learned potential and then loosely by DFT, which in a few left the potential's cell as it was.", "In our tests the cohesive energies of 22 transition metals missed by 0.4 eV per atom on average, and a compound carries its elements' errors in proportion.", "The states at the Fermi level are averaged over about 0.1 eV.", "A label such as Rh1 counts that element's sites, in the structure's order.", "The formation energy is relative to double hcp La, fcc Rh, fcc Ir and α-rhombohedral B."], "structure": {"cell": {"a": 5.553, "b": 10.039, "c": 11.329}, "sites": [["La", "8i", 0, 0, 0.3571], ["Rh", "4a", 0, 0, 0], ["Rh", "8f", 0.25, 0.25, 0.25], ["Ir", "8e", 0.25, 0.25, 0], ["B", "16m", 0, 0.1632, 0.1287]], "relaxed_in": "r²SCAN", "before_relaxation": {"source": "a calculated one from the Open Quantum Materials Database", "space_group": "Fmmm", "cell": {"a": 5.57, "b": 10.075, "c": 11.381}, "sites": [["La", "8i", 0, 0, 0.3567], ["Rh", "4a", 0, 0, 0], ["Rh", "8f", 0.25, 0.25, 0.25], ["Ir", "8e", 0.25, 0.25, 0], ["B", "16m", 0, 0.1624, 0.1289]]}}, "values": {"formation_energy_eV_per_atom": -0.767, "energy_above_hull_meV_per_atom": 31, "cohesive_energy_eV_per_atom": 6.51, "band_gap_eV": 0.0, "states_at_fermi_level_per_eV_per_atom": 0.29, "unenhanced_sommerfeld_coefficient_mJ_per_K2_per_mol_of_atoms": 0.68, "density_g_per_cm3": 10.67, "volume_Å3_per_atom": 14.35, "magnetic_order": "none", "formation_energy_with_spin_orbit_eV_per_atom": -0.761, "band_gap_with_spin_orbit_eV": 0.0, "states_at_fermi_level_with_spin_orbit_per_eV_per_atom": 0.29, "dimensions_of_bonding": 3, "is_polar": false, "nearest_neighbours_Å": {"Rh–B": 2.14, "Ir–B": 2.19, "La–B": 3.06}, "neighbours": {"La": "8 B (2 at 3.06, 4 at 3.23 and 2 at 3.38 Å), 6 Rh (4 at 3.11 and 2 at 3.21 Å), 3 La (1 at 3.24 and 2 at 3.69 Å) and 4 Ir at 3.29 Å", "Rh1": "4 B at 2.19 Å, 4 Ir at 2.87 Å and 4 La at 3.21 Å", "Rh2": "4 B at 2.14 Å, 2 Rh at 2.78 Å, 2 Ir at 2.83 Å and 4 La at 3.11 Å", "Ir": "4 B at 2.19 Å, 2 Ir at 2.78 Å, 4 Rh (2 at 2.83 and 2 at 2.87 Å) and 4 La at 3.29 Å", "B": "3 Rh (2 at 2.14 and 1 at 2.19 Å), 2 Ir at 2.19 Å and 3 La (1 at 3.06 and 2 at 3.23 Å)"}, "lowest_mixture_of_other_formulas": [{"formula": "La2Rh2Ir3B4", "space_group": "Fmmm", "share_of_atoms": 0.667, "formation_energy_eV_per_atom": -0.816, "structure_is_from": "OQMD"}, {"formula": "La2Rh5B4", "space_group": "Fmmm", "share_of_atoms": 0.333, "formation_energy_eV_per_atom": -0.762, "structure_is_from": "the Materials Project"}], "energy_above_that_mixture_meV_per_atom": 31}, "notes_on_the_results": {"notes": ["Another structure of this formula, one from OQMD in space group Fmmm too but with its atoms arranged differently, lies 29 meV per atom below the crystal. That structure has a formation energy of −0.796 eV per atom and 14.4 Å³ per atom, and is listed with 11 atoms in its primitive cell. On its own mesh of k-points, that structure's gap is zero in r²SCAN.", "No lower state came from starting with parallel or opposed spins."]}, "run_times": {"relaxation_and_ground_state": ["The learned potential PET-MAD, first guess at the structure, which DFT may not use (11 atoms): 13 s on 4 vCPUs (AMD EPYC).", "r²SCAN single point, 6 runs (11 atoms): from 7 s (256 k-points, light settings) to 21 s (240 k-points, spin-polarised, light settings) on 4 vCPUs (AMD EPYC), summing to 90 s.", "r²SCAN single point, 5 runs: from 10 s (11 atoms, 640 k-points) to 29 s (22 atoms, 128 k-points, spin-polarised, light settings) on 16 vCPUs (AMD EPYC), summing to 85 s.", "r²SCAN relaxation (11 atoms, 256 k-points, 6 steps): 13 s on 16 vCPUs (AMD EPYC).", "r²SCAN single point with band energies (11 atoms, 7×7×7 k-mesh, bands at 258 k-points): 13 s on 16 vCPUs (AMD EPYC).", "r²SCAN single point with density of states (11 atoms, 162 k-points, 1,296-point k-mesh for the density of states): 13 s on 16 vCPUs (AMD EPYC).", "r²SCAN+SOC single point with density of states (11 atoms, 162 k-points, 1,296-point k-mesh for the density of states): 31 s on 16 vCPUs (AMD EPYC).", "Together these used 48 vCPU-minutes."]}}